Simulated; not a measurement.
{"formula": "Tl2BaSe2", "space_group": "R-3m", "property": "relaxed structure and formation energy", "method": {"name": "r²SCAN+rVV10", "program": "our DFT code", "known_error": "On compounds with a large volume per atom in our tests, it missed measured formation enthalpies by 0.06 eV per atom and volumes by 1.7% on average. Its competing phases and elements may have used any of our builds. Put on one zero, their energies agreed within 0.13 meV per atom in nine of ten, but about one magnetic run in fifty ended in another state."}, "notes": ["A learned potential took the relaxation's first steps, and DFT finished it. No distortion of lower symmetry was looked for, except any that an order of spins or orbitals brings, so the crystal may be unstable against one.", "The values with spin–orbit coupling rest on a further run, with no atom moved. All the others leave it out. In our tests on six compounds, our DFT code and VASP differed by 0.01 eV per atom on average in the coupling's effect on the formation energy.", "The hull is built from a list of measured and predicted phases of these elements, in the same method. Most of those were relaxed by a learned potential and then loosely by DFT, which in a few left the potential's cell as it was.", "Without spin–orbit coupling, which lowers free atoms of Tl, Pb, Bi and Po, the cohesive energy is too high.", "The formation energy is relative to hcp Tl, bcc Ba and trigonal Se.", "Our list of phases has no other structure of this formula, so none was compared.", "The gap in r²SCAN+rVV10 is typically 20 to 30% too narrow, by our tests.", "With spin–orbit coupling a gap in r²SCAN+rVV10 is usually too narrow, so it needn't be nearer the real one than the gap without."], "values": {"formation_energy_eV_per_atom": -1.21, "energy_above_hull_meV_per_atom": 7, "cohesive_energy_eV_per_atom": 3.68, "band_gap_eV": 1.76, "gap_is_direct": false, "least_direct_gap_eV": 1.88, "density_g_per_cm3": 7.02, "volume_Å3_per_atom": 33.32, "magnetic_order": "none", "formation_energy_with_spin_orbit_eV_per_atom": -1.17, "band_gap_with_spin_orbit_eV": 1.58, "least_direct_gap_with_spin_orbit_eV": 1.58, "dimensions_of_bonding": 3, "is_polar": false, "nearest_neighbours_Å": {"Tl–Se": 3.08, "Ba–Se": 3.26}, "neighbours": {"Tl": "3 Se at 3.08 Å and 3 Tl at 3.45 Å", "Ba": "6 Se at 3.26 Å [BaSe₆ octahedron]", "Se": "3 Tl at 3.08 Å and 3 Ba at 3.26 Å"}, "lowest_mixture_of_other_formulas": [{"formula": "Tl4BaSe3", "space_group": "P4/ncc", "share_of_atoms": 0.8, "formation_energy_eV_per_atom": -0.923, "structure_is_by_analogy": true}, {"formula": "BaSe", "space_group": "Fm-3m", "share_of_atoms": 0.2, "formation_energy_eV_per_atom": -2.395, "structure_is_from": "the Materials Project"}], "energy_above_that_mixture_meV_per_atom": 7}, "structure": {"cell": {"a": 4.559, "c": 27.762}, "sites": [["Tl", "6c", 0, 0, 0.2069], ["Ba", "3a", 0, 0, 0], ["Se", "6c", 0, 0, 0.4024]], "relaxed_in": "r²SCAN+rVV10", "before_relaxation": {"source": "a calculated one from the Alexandria database", "space_group": "R-3m", "cell": {"a": 4.612, "c": 29.202}, "sites": [["Tl", "6c", 0, 0, 0.2113], ["Ba", "3a", 0, 0, 0], ["Se", "6c", 0, 0, 0.3998]]}}, "notes_on_the_results": {"notes": ["Through its 3 Se, Tl shares edges with 3 Ba, and corners with 6 Tl (Tl–Se–Tl 96°) and 3 Ba. Through its 6 Se, Ba shares edges with 6 Tl and 6 Ba, and corners with 6 Tl.", "The crystal's strongest bonds, judged by their lengths, formed layers before its relaxation, and now form a three-dimensional network. A bond that joins them, Tl–Tl, has shortened from 3.73 to 3.45 Å.", "No moments survive from a start with parallel spins.", "The band gap is indirect, from Γ to the zone-boundary point k = (0.5, 0, 0.5). The least direct gap lies at Γ. Here k is in the reciprocal axes of the conventional cell."]}, "run_times": {"relaxation_and_ground_state": ["The learned potential PET-MAD, first guess at the structure, which DFT may not use (5 atoms): 10 s on 4 vCPUs (AMD EPYC).", "Our DFT code, r²SCAN+rVV10 single point, 2 runs (5 atoms): 2 s (49 k-points) and 7 s (50 k-points, spin-polarised) on 4 vCPUs.", "Our DFT code, r²SCAN+rVV10 relaxation, 2 runs (5 atoms): 7 s (50 k-points, 7 steps) and 12 s (256 k-points, 5 steps) on 4 vCPUs.", "Our DFT code, r²SCAN+rVV10 single point with band energies, 2 runs (5 atoms, 50 k-points): 8 s (bands at 48 k-points) and 22 s (bands at 21 k-points) on 4 vCPUs.", "Our DFT code, r²SCAN+rVV10+SOC single point with band energies, 2 runs (5 atoms, 49 k-points): 15 s (bands at 9 k-points) and 28 s (with a search for the band edges over many further k-points) on 4 vCPUs (Intel Xeon).", "Together these used 7.4 vCPU-minutes."]}}